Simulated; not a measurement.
{"formula": "Fe2Pd6Cu", "space_group": "Fmmm", "property": "Bader charges", "method": {"name": "r²SCAN, with Bader's analysis of the density", "program": "our DFT code", "known_error": "In our tests on over 100 crystals, our DFT code's and VASP's mean charges of an element differed by 0.01 e in the median, and by about 0.3 e at most, in perchlorates, where our DFT code's match a calculation with all the electrons."}, "notes": ["A Bader charge is not an oxidation state: in a salt it's usually smaller, and in an alloy it also counts how the atoms share the space.", "Our own script averages the atoms' charges, and gives any maximum of the density on a bond between two like atoms of a non-metal or metalloid to those atoms.", "Electrons between the atoms, as in an electride, count as an atom's unless the density has a maximum there.", "The remaining notes are on the crystal's structure and ground state.", "r²SCAN can give a metal moments that are too large, or that the real one lacks, and can choose the wrong order."], "values": {"mean_charges_e": {"Fe": 0.82, "Pd": -0.3, "Cu": 0.17}, "mean_basin_volumes_Å3": {"Fe": 10.2, "Pd": 15.9, "Cu": 11.0}}, "structure": {"cell": {"a": 3.986, "b": 10.681, "c": 11.931}, "sites": [["Fe", "8i", 0, 0, 0.3409], ["Pd", "8h", 0, 0.3406, 0], ["Pd", "16m", 0, 0.1536, 0.1688], ["Cu", "4a", 0, 0, 0]], "relaxed_in": "r²SCAN", "starting_structure": "a calculated one from the Alexandria database"}, "ground_state": {"method": "r²SCAN", "program": "our DFT code", "energy_above_hull_meV_per_atom": 0, "magnetic_order": "ferromagnetic"}, "run_times": {"this_property": ["Our DFT code, r²SCAN single point with Bader charges (9 atoms, 1,296 k-points, spin-polarised): 80 s on 16 vCPUs (AMD EPYC)."]}}